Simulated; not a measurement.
{"property": "adsorption energy", "adsorbate": "XeF2", "adsorbate_name": "xenon difluoride", "adsorbate_formula": "F2Xe", "surface": "bare cubic TaN(100), distorted", "series": ["Adsorption of fluorinating gases on bare cubic TaN(100), distorted, changing the gas"], "definition": "The energy of the slab with one adsorbate, less those of the relaxed clean slab and the free adsorbate, so that a negative one means binding. It has no zero-point, thermal or spin–orbit term.", "method": "Plane-wave PAW DFT, with a dipole correction and Gaussian smearing of 0.2 eV, extrapolated to none. r²SCAN+rVV10 relaxed the slabs at a cutoff of 570 eV with a Γ-centred 3×3 mesh. rev-vdW-DF2 and vdW-DF2 each relaxed the lowest structure and its references again, with no search of its own (so a looser form may be lower in it) and with the slab scaled to its own lattice, at 510 eV (570 for vdW-DF2). The free adsorbate is in a box, at Γ with 0.01 eV of smearing. The DFT code's cutoffs are the middle of a smooth edge, and its single points have its search for lower electronic states. The slab's runs have no spin.", "slab": "The slab was cut from the bulk crystal, with 3 atomic layers. The lowest is held at the bulk's places. The best arrangements from annealing with the learned potential PET-MAD-S were at most 0.01 eV lower in DFT. Its cell has 48 Ta and 48 N, and one adsorbate on one side, which is 0.65 per nm².", "search": "The learned potential PET-MAD with D3 and another learned potential proposed poses from 208 starts and 24 further moves. DFT took a few steps in 6 trials, and went on to relax 3. The search was for the whole molecule, and didn't look for its reactions, whose products may lie much lower. Starts were put in contact, so a barrier may lie between the gas and a structure here.", "known_errors": "Against 5 measured energies of small molecules on RuO₂, IrO₂ and TiN, r²SCAN+rVV10 failed our check. It missed them by 0.47 eV on average (41% of their mean), mostly binding too strongly. The other methods' errors in the energies were 31% in rev-vdW-DF2, 17% in vdW-DF2 and 36% in RPBE. None of those adsorbates split or took the slab's atoms. Against the RPA on its own structures, on Cu, Ru, Mo and TiN, r²SCAN+rVV10 bound molecules more strongly by 0.42 eV on average (44%, in 38 cases), and atoms and radicals by 0.45 eV (12%, in 17). rev-vdW-DF2 did so by 21% and 13%. In 70 random cases, two searches that were at least as thorough as this one differed by over 0.05 eV in five (by up to 1.2 eV, or about 50%), and in a sixth only one of them found a minimum with the molecule whole. So a lower structure is missed in a few per cent or more. In 25 cases, 1.3 to 2 times the area moved the energy by 0.02 eV on average (1%), and 0.19 at most. On ten metallic faces two more held layers moved CO's and O's energies by 0.06 eV on average (2%), and by 0.13 at most. ", "notes": ["Real cubic TaN has vacancies. This perfect, thin slab distorts, which lifts one top N in four and lowers the energy by about 0.17 eV for each top Ta. That pattern is this cell's, not a measured one, and an adsorbate can change it.", "The energies here count from a higher, metastable form."], "outcome": "No start stayed whole when DFT relaxed it, even one that began with no bond to the surface, so there is no value for the whole adsorbate. The rest is for the lowest product of those starts or of the same at other sites, which needn't be the lowest that there is.", "energy_of_that_product_eV": {"r²SCAN+rVV10": -9.03, "rev-vdW-DF2": -8.23, "vdW-DF2": -8.48}, "agreement": "The 3 functionals agree on the sign. They span 0.80 eV, or 9% of r²SCAN+rVV10's value.", "in_r²SCAN+rVV10": {"geometry": {"about": "A bond here is a distance within 0.4 Å of the sum of two covalent radii, or 0.3 Å with H.", "binding": "It is split into Xe (bonded to the surface's Ta) and 2 × F (bonded to the surface's Ta). Within the adsorbate 2 Xe–F bonds opened.", "bonds_to_the_surface": {"adsorbate F (which had bonds to 1 Xe) to surface Ta (which had 5 N among its neighbours)": {"ang": [1.92, 1.92], "bond_index_ICOBI": [0.71, 0.7]}, "adsorbate Xe (which had bonds to 2 F) to surface Ta (which had 5 N among its neighbours)": {"ang": [3.17], "bond_index_ICOBI": [0.21]}}, "height_of_its_lowest_F_over_the_outermost_N_ang": 1.51, "largest_move_in_the_slab_but_for_H_ang": {"N": 0.28}, "shortest_distance_to_its_periodic_images_ang": 9.2}, "rVV10's_term_within_the_whole_eV": -0.31, "bader_charges_e": {"net_on_the_adsorbate's_atoms": -1.38, "at_its_closest_bonds_before_and_after": {"adsorbate F (which had bonds to 1 Xe)": [-0.6, -0.72], "adsorbate Xe (which had bonds to 2 F)": [1.21, 0.06], "surface Ta (which had 5 N among its neighbours)": [1.82, 2.23]}}, "dipole_of_the_free_adsorbate_debye": 0.0, "work_function_clean_and_covered_eV": [3.35, 3.63], "d_band_centre_of_the_clean_site_from_the_fermi_level_eV": {"Ta": 0.56}, "other_relaxed_structures": [{"binding": "It is split into Xe (bonded to the surface's Ta) and 2 × F (bonded to the surface's Ta). Within the adsorbate 2 Xe–F bonds opened.", "energy_from_the_same_zero_eV": -8.94}], "structure": {"about": "In Å, from the slab's nearest atom, with z along the outward normal.", "cell_ang": [[12.409, 0.0, 0.0], [0.0, 12.409, 0.0], [0.0, 0.0, 26.0]], "adsorbate": ["Xe -3.13 -0.13 2.98", "F -3.14 -3.21 1.90", "F 0.14 -0.02 1.91"], "nearest_atoms_of_the_slab": ["Ta 0.00 0.00 0.00", "Ta -2.97 -3.26 -0.01", "N -1.50 -4.82 0.29", "N -1.58 1.50 0.24", "N -4.59 -1.63 -0.06", "N 1.65 1.48 -0.08", "N -1.42 -1.67 0.07", "N -4.63 -4.76 -0.09", "N 1.64 -1.65 -0.07", "Ta -2.94 -0.12 -0.18", "Ta -0.02 2.92 -0.19", "Ta -0.04 -3.32 -0.19", "Ta -6.26 -3.11 -0.19", "Ta -2.95 -6.33 -0.19", "N -4.63 1.47 -0.08", "Ta 3.29 -0.20 -0.17"]}}, "as_the_other_functionals_relaxed_it": {"rev-vdW-DF2": {"lattice_longer_by_percent": 0.4, "bond_from_its_F_to_Ta_ang": 1.93}, "vdW-DF2": {"lattice_longer_by_percent": 2.9, "binding": "It is split into Xe (with no bond to the surface) and 2 × F (bonded to the surface's Ta). Within the adsorbate 2 Xe–F bonds opened.", "bond_from_its_F_to_Ta_ang": 1.95}}, "orbital_levels_from_the_vacuum_eV": {"about": "An empty level within 1.2 eV of the vacuum is left out.", "r²SCAN+rVV10": {"free_adsorbate": {"highest_filled": -8.55, "lowest_empty": -3.85}}}, "runs_below": "They are those on the slab with its adsorbate, and any that ran out of memory. The references' had like inputs, and are left out with their warnings. The first steps were stopped after six on purpose, which the DFT code can call a failure.", "run_times": ["run in the DFT code that needed more memory, 10 runs: 126 to 283 s each on 8 vCPUs (AMD EPYC).", "relaxations with a learned potential, and not DFT (99 atoms): 37 s on one shared H100.", "search for poses with the learned potential PET-MAD-S 1.6.0 and D3 (99 atoms): 725 s on 16 vCPUs (AMD EPYC).", "r²SCAN+rVV10 first steps from several poses in the DFT code, 2 runs (99 atoms): 926 to 1,359 s each on 16 vCPUs (AMD EPYC).", "r²SCAN+rVV10 relaxation, 3 runs (99 atoms): 576 to 5,109 s each on 16 vCPUs (AMD EPYC, Intel Xeon).", "r²SCAN+rVV10 single point, 2 runs (99 atoms): 406 to 1,138 s each on 16 vCPUs (AMD EPYC).", "rev-vdW-DF2 relaxation (99 atoms): 596 s on 16 vCPUs (AMD EPYC).", "rev-vdW-DF2 single point (99 atoms): 163 s on 16 vCPUs (AMD EPYC).", "vdW-DF2 relaxation (99 atoms): 726 s on 16 vCPUs (AMD EPYC).", "vdW-DF2 single point (99 atoms): 193 s on 16 vCPUs (AMD EPYC)."]}